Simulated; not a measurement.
{"formula": "Ca3NbN3", "space_group": "Cmcm", "property": "refractive index and optical absorption", "method": {"name": "r²SCAN by independent particles, moved to HSE06's gap, without excitons, local fields, phonons or spin–orbit coupling", "program": "dft", "known_error": "In our tests on 54 crystals with direct gaps over 1.2 eV, it missed the refractive index measured below the gap by 3% on average, while Abbe numbers were about a quarter too high, and absorption near the edge was often only half the measured."}, "notes": ["The onsets share the error of HSE06's gap. In our tests on 150 semiconductors to which it gave 1 to 4 eV, HSE06 missed the measured gap by 0.3 eV on average, and was up to about 1 eV too narrow in ionic ones.", "Coordinates of k are in the reciprocal axes of the conventional cell."], "values": {"refractive_index_at_long_wavelengths": 3.01, "electronic_permittivity": 9.64, "refractive_index_at_589_nm": 2.22, "refractive_index_at_589_nm_by_polarisation": {"along a": 2.76, "along b": 2.64, "along c": 1.27}, "birefringence_at_long_wavelengths": 1.616, "birefringence_at_589_nm": 1.493, "abbe_number": null, "onset_of_direct_absorption_at_1_per_μm_eV": 1.2, "onset_above_band_gap_eV": 0.0, "onset_of_direct_absorption_at_10_per_μm_eV": 1.28, "direct_absorption_at_589_nm_per_μm": 22, "efficiency_of_an_ideal_solar_cell_0.5_μm_thick_by_direct_absorption_percent": 33.3}, "structure": {"cell": {"a": 8.756, "b": 10.628, "c": 5.134}, "sites": [["Ca", "4c", 0, 0.107, 0.25], ["Ca", "8g", 0.2201, 0.3885, 0.25], ["Nb", "4c", 0, 0.6915, 0.25], ["N", "4c", 0, 0.8739, 0.25], ["N", "8g", 0.2033, 0.6175, 0.25]], "relaxed_in": "r²SCAN", "starting_structure": "a calculated one from the Open Quantum Materials Database"}, "ground_state": {"method": "r²SCAN", "program": "dft", "energy_above_hull_meV_per_atom": 5, "magnetic_order": "none"}, "notes_on_the_results": {"notes": ["Every transition is moved up by 0.27 eV, which makes the least direct gap 1.20 eV, as in HSE06. That is also its band gap.", "The transition across r²SCAN's least direct gap, at a point near k = (0.03, 0.03, 0.49), is allowed: its Kane energy 2|p|²/m is 1.12 eV, as a mean over polarisations (0.00 along a, 0.05 along b and 3.3 along c). Several states lie at each end, and the Kane energy is summed over those at one end. Another strong transition lies only 0.06 eV higher, and isn't counted.", "Some polarisation reaches 1 per μm at 1.20 eV, and at 1.95 eV all of them do, a spread of 0.75 eV. By axis, it is first reached at 1.95 eV along a, 1.39 eV along b and 1.20 eV along c.", "Up to 8 eV, the mean ε₂, smoothed by 0.1 eV, has peaks of 18 at 1.4 eV and 7.3 at 5.3 eV.", "Light of 589 nm lies above the direct gap, so the index there is the real part of a complex one, which we haven't tested and which can change fast with the wavelength. The mean index doesn't rise from 656 nm to 486, where it is 2.34 and 2.28, so it has no Abbe number.", "The mean indices, the absorption, its onsets and the efficiency are from n and k averaged over the three principal polarisations, whose permittivities are the eigenvalues of the complex tensor. The electronic permittivity is the mean of those eigenvalues in the static limit, and so needn't be the mean index squared. At 589 nm the three polarisations have indices of 1.27, 2.64 and 2.76, and coefficients 4πk/λ of 60, 5.1 and 2.0 per μm. Where the polarisations differ much, a real film or powder can be far from their mean, depending on its grains' size and orientation. Strong transitions at lower photon energies push at least one polarisation's ε₁ near or below zero there. Local fields and those transitions' lifetimes would move and weaken that resonance, so the values at this wavelength are only rough.", "Sunlight (AM1.5G) offers 40.0 mA/cm² above the band gap of 1.20 eV, of which a film 500 nm thick on a mirror, with no reflection at its front, absorbs 39.9. With only the radiative loss of a perfect absorber with that gap, a film's efficiency would be 33.3%.", "The remaining notes are on the crystal's structure and ground state.", "At its size, the gap in r²SCAN is typically 20 to 40% too narrow, by our tests, and can be under half the real one."]}, "run_times": {"this_property": ["HSE06 single point with band energies (14 atoms, 64 k-points, bands at 2 k-points): 33 s on 16 vCPUs (AMD EPYC).", "HSE06 single point (14 atoms, 64 k-points): 56 s on 16 vCPUs (AMD EPYC).", "r²SCAN single point with independent-particle optics, 2 runs (14 atoms, 128 k-points): 21 s (1 k-point for the optics, 60 empty bands) and 13 min (89 empty bands, k·p interpolation between the k-points) on 4 vCPUs (AMD EPYC).", "Together these used 79 vCPU-minutes."]}}